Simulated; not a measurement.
{"formula": "Tm(SeO3)F", "space_group": "P2_1/c", "property": "refractive index and optical absorption", "method": {"name": "r²SCAN by independent particles, moved to HSE06's gap, without excitons, local fields, phonons or spin–orbit coupling", "program": "our DFT code"}, "notes": ["Local fields, which are strong in a molecule or a molecular ion, would lower the index most along its bonds, and can halve the birefringence. The 4f electrons of Tm are held in the core, so every transition from or to them is missing, and the real crystal can absorb light below these onsets.", "Coordinates of k are in the reciprocal axes of the conventional cell.", "The remaining notes are on the crystal's structure and ground state.", "Tm is calculated as trivalent, with its 4f electrons held in the core, so their moment and levels are left out. Its PAW file is pslibrary's, regenerated with an added f projector that was set by agreement with VASP.", "Tm's empty 4f level may really lie below the conduction band, and narrow the gap.", "The gap in r²SCAN is usually too narrow, unless a real 4f level lies inside it."], "values": {"refractive_index_at_long_wavelengths": 1.85, "electronic_permittivity": 3.43, "refractive_index_at_589_nm": 1.88, "refractive_index_at_589_nm_by_polarisation": {"at 21° from c": 1.8, "along b": 1.88, "at 12° from a": 1.96}, "birefringence_at_long_wavelengths": 0.154, "birefringence_at_589_nm": 0.163, "abbe_number": 45, "onset_of_direct_absorption_at_1_per_μm_eV": 6.05, "onset_above_band_gap_eV": 0.19, "onset_of_direct_absorption_at_10_per_μm_eV": 6.11, "direct_absorption_at_589_nm_per_μm": 0, "efficiency_of_an_ideal_solar_cell_0.5_μm_thick_by_direct_absorption_percent": 0.0}, "structure": {"cell": {"a": 6.498, "b": 6.839, "c": 7.062, "beta": 98.35}, "sites": [["Tm", "4e", 0.1368, 0.1415, 0.3249], ["Se", "4e", 0.3534, 0.6193, 0.2902], ["O", "4e", 0.1744, 0.0306, 0.6481], ["O", "4e", 0.1775, 0.6919, 0.7793], ["O", "4e", 0.4814, 0.185, 0.3612], ["F", "4e", 0.162, 0.1194, 0.0258]], "relaxed_in": "r²SCAN", "starting_structure": "a calculated one from the Materials Project"}, "ground_state": {"method": "r²SCAN", "program": "our DFT code", "energy_above_hull_meV_per_atom": 0, "magnetic_order_without_4f_moments": "none"}, "notes_on_the_results": {"notes": ["Every transition is moved up by 1.03 eV, which makes the least direct gap 6.05 eV, as in HSE06. The band gap in HSE06 is 5.86 eV, and without phonons nothing is absorbed between the two.", "The transition across r²SCAN's least direct gap, at a point near k = (0.06, 0.38, 0.25), is weak: its Kane energy 2|p|²/m is 0.06 eV, as a mean over polarisations. The first transition at that point whose mean Kane energy is 1 eV or more lies 0.06 eV higher. But absorption is strong just above that gap, so the transition across the least direct gap doesn't describe the edge.", "Some polarisation reaches 1 per μm at 6.05 eV, and at 6.13 eV all of them do, a spread of 0.09 eV. The first polarisation lies along b and the last along a, 90° apart.", "Up to 13 eV, the mean ε₂, smoothed, has peaks of 3.8 at 7.7 eV, 3.8 at 9.1 eV, 3.8 at 9.7 eV and 4.0 at 11.6 eV.", "The onsets share the error of HSE06's gap. In our tests on crystals other than halides to which it gave 4 to 6 eV, HSE06 missed 14 measured band gaps by 0.4 eV on average, nearly always too narrow, and 28 edges of absorption by as much, either way."], "on_the_method": {"known_error": "We have no test with 4f electrons held in the core, and in our tests on 54 other crystals with direct gaps over 1.2 eV, it missed the refractive index measured below the gap by 3% on average."}}, "run_times": {"this_property": ["Our DFT code, HSE06 single point with band energies (24 atoms, 3×3×3 k-mesh, bands at 10 k-points): 4.6 min on 16 vCPUs (AMD EPYC).", "Our DFT code, r²SCAN single point with independent-particle optics, 2 runs (24 atoms, 60 k-points): 43 s (1 k-point for the optics, 64 empty bands) and 12 min (89 empty bands) on 4 vCPUs (AMD EPYC).", "Together these used 2.1 vCPU-hours."]}}